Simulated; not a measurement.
{"formula": "Cs2MoBr5Cl", "space_group": "Fmm2", "property": "altermagnetism and spin splitting", "method": {"name": "r²SCAN+U+rVV10 (U = 2.7 eV on Mo)", "program": "dft", "known_error": "Its classing of a given order agreed with a second analysis for all 137 antiferromagnets in our tests, so it is as sure as the calculated order and structure."}, "notes": ["The remaining notes are on the crystal's structure and ground state.", "r²SCAN+U+rVV10 can choose the wrong magnetic order, or give one to a crystal that really has none.", "With a U, an order of the d orbitals can distort a crystal far more than it really does."], "caution": "The crystal's structure or ground state is in some doubt; see the notes after the results.", "structure": {"cell": {"a": 10.438, "b": 10.919, "c": 10.472}, "sites": [["Cs", "8b", 0.25, 0.25, 0], ["Mo", "4a", 0, 0, 0.2486], ["Br", "4a", 0, 0, 0.4918], ["Br", "8c", 0, 0.2378, 0.2494], ["Br", "8d", 0.2439, 0, 0.2508], ["Cl", "4a", 0, 0, 0.021]], "relaxed_in": "r²SCAN+U+rVV10 (U = 2.7 eV on Mo)", "starting_structure": "a calculated one from the Alexandria database"}, "values": {"is_altermagnet": false, "largest_spin_moment_within_a_sphere_μB": 1.47}, "ground_state": {"method": "r²SCAN+U+rVV10", "program": "dft", "energy_above_hull_meV_per_atom": 2, "magnetic_order": "antiferromagnetic"}, "notes_on_the_results": {"notes": ["In the calculated order, spins are parallel out to 7.39 Å, and opposed in all of the Mo–Mo pairs at 7.56 Å and in none at 10.44 Å. The real crystal's pattern can be another.", "It isn't an altermagnet, since a translation takes one spin's atoms to the other's, which makes the two spins' bands the same at every k-point. None of the orders that were searched is one.", "The remaining notes are on the crystal's structure and ground state.", "The crystal's relaxation began in space group I4mm with 9 atoms in the primitive cell, and didn't keep that symmetry.", "The gap in r²SCAN+U+rVV10 may be too narrow, but a U on Mo or W can also open a gap in a crystal that is really a metal."]}}